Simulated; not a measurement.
{"formula": "Mg3TeO6", "space_group": "R-3", "property": "point defect", "of": {"defect": "interstitial H"}, "method": {"name": "r²SCAN supercell at one k-point, searched from several starting structures in PBEsol, corrected for its size, and set against HSE06's band edges", "program": "VASP 6.6.1, with our DFT code for the band edges and the permittivity, and pydefect 0.10.1 for the correction", "known_error": "This sort of defect wasn't checked systematically, but donors' levels deeper than 0.1 eV were 0.4 eV from measured ones on average, and anion vacancies' 0.6 eV; formation energies were 0.5 eV off for Schottky and Frenkel pairs, nearly all in halides, and a like calculation of neutral oxygen vacancies was 0.8 eV off."}, "notes": ["Charges from +1 to −1 were calculated, in a supercell of 80 atoms whose images lie 10.3 Å apart. There, at one mean-value k-point, away from Γ, VASP relaxed twelve defect structures with PBEsol, and then, with r²SCAN, the best at each charge that the defect held. A relaxation stops, often at its first step in the second functional, once it is predicted to gain under 4 meV more in the first or 8 meV in the second, and that gain is counted. One that runs out of steps may have up to 50 meV left. The size correction (after Kumagai and Oba) uses a static permittivity of 7.6 to 9.2 by axis.", "Only its likeliest places were calculated, so a lower one may have been missed. Only the nearest neighbours are listed, so longer bonds may be left out. HSE06 often makes so wide a gap too narrow, by a few tenths of an eV or, in the widest, by over 2 eV, so levels may lie further from one edge or both than is given, and one just inside the true gap may be missed. The edges' error also passes into the formation energies of charged states, and of those with a shallow or localised carrier.", "The remaining notes are on the crystal's structure and ground state.", "The gap in r²SCAN is typically 20 to 30% too narrow, by our tests."], "caution": "Some of these results are doubtful; see the notes after them.", "values": {"host_band_gap_eV": 5.1, "stable_charges": null, "transition_levels": [{"charges": "+1/0", "above_valence_band_eV": null, "below_conduction_band_eV": null}, {"charges": "0/-1", "above_valence_band_eV": null, "below_conduction_band_eV": null}], "formation_energy_with_fermi_level_at_valence_band_top_eV": {"+1": -1.86, "0": null, "-1": 6.68}, "formation_energy_with_fermi_level_in_mid_gap_eV": 0.69, "growth_for_these_energies": {"favours_the_defect": "most", "chemical_potentials_from_elements_at_0_K_eV": {"H": -0.78}, "in_equilibrium_with": ["elemental Te", "solid Mg(OH)₂ from the Materials Project"]}, "unpaired_electrons": {"+1": 0, "0": 1, "-1": 0}}, "structure": {"cell": {"a": 8.6, "c": 10.323}, "sites": [["Mg", "18f", 0.0404, 0.2654, 0.2111], ["Te", "3a", 0, 0, 0], ["Te", "3b", 0, 0, 0.5], ["O", "18f", 0.025, 0.1857, 0.8844], ["O", "18f", 0.0291, 0.2017, 0.4006]], "relaxed_in": "r²SCAN", "starting_structure": "a calculated one from the Materials Project"}, "ground_state": {"method": "r²SCAN", "program": "our DFT code", "energy_above_hull_meV_per_atom": 0, "magnetic_order": "none"}, "notes_on_the_results": {"notes": ["Aligned by the mean electrostatic potential, HSE06's valence-band top lies 0.86 eV below r²SCAN's, and its conduction-band bottom 0.29 eV above r²SCAN's, whose gap is 3.95 eV with the supercell's settings. These values leave out spin–orbit coupling, which hardly changes the ground state's gap. Unless it is said below, a deep level stays put while those edges move, so its depth changes by that edge's shift.", "The charges' crossing (+1/−1) lies 4.27 eV above the valence-band top.", "At a charge of +1, it has 1 O at 0.99 Å. At a charge of −1, it has 1 O at 0.97 Å, and one O atom has moved 0.7 Å off its site. At a charge of 0 the defect has the localised electron. 29% of its orbital is on one Te, with 61% in all on five O nearby. The Te's 6 bonds to O, of 1.88 to 2.07 Å, lengthen by between 0.02 and 0.30 Å.", "From H₂ gas at 1000 K and 1 bar, whatever else that would form, H⁺ costs −1.93 eV with the Fermi level at the valence-band top.", "The following capture's numbers are only for information, and aren't settled, since the energy of one of its two charges isn't. At a charge of 0 the defect can capture a hole from the valence-band top, which frees 3.58 eV. The atoms then move, by 2.1 amu^½ Å in mass-weighted distance, and give 1.71 eV to phonons, so the emission peaks at 1.87 eV. Of that relaxation, 0.39 eV is the correction for the cell's size, mostly for the ions' polarisation beyond it. The motion and its forces are only those within the cell. By the forces that set off that motion, the phonons' mean energy is 66 meV, and so the Huang–Rhys factor is 26. That makes the band 0.79 eV wide at half its height in the cold, and 0.85 eV at 300 K. The two states' parabolas cross 0.51 eV up, which is the classical barrier to capture without light. Any error in HSE06's gap passes into these energies.", "In r²SCAN the lowest state at a charge of −1 came from the proton's own structure, and lies 1.01 eV below the best from the other starting structures. From +1 to that state the H stays bonded to O, and one Te–O bond lengthens from 2.07 to 2.60 Å.", "At a charge of 0 the electron is loosely trapped. In our tests such ones came out up to 1.1 eV deeper than in HSE06, so that charge's energy and levels aren't settled. H is bonded at −1 as it is at +1, so it isn't a hydride there, and the two electrons are on the host.", "These numbers aren't settled, and are only for information. The charges that came out stable are +1, 0 and −1. With the Fermi level at the valence-band top, the formation energy came out at 1.72 eV at a charge of 0. A localised carrier's energy is from an orbital of the distorted cell without it, and moves with its band edge from r²SCAN to HSE06. Counted from the valence-band top, the runs put the level (+1/0) at 3.58 eV and the level (0/−1) at 4.96 eV.", "H₂ and O₂ are taken as no richer than at 1000 K and 1 bar, and all else is at 0 K. Steam and hydrogen's other gaseous compounds are counted only as solids at 0 K, so in a crystal that hydrogen reduces easily the true formation energy is higher. With the Fermi level less than 1.86 eV above the valence-band top its energy is below zero, so it would form until it had pushed the Fermi level back.", "The remaining notes are on the crystal's structure and ground state.", "Learned potentials relaxed some other structures of this formula and put them higher, and DFT didn't calculate them, so one may still be lower."]}, "run_times": {"this_property": ["Our DFT code, r²SCAN single point (20 atoms, 54 k-points): 5 s on 4 vCPUs (AMD EPYC 9R45).", "Our DFT code, HSE06 single point with band energies (20 atoms, 3×3×3 k-mesh, bands at 2 k-points): 34 s on 16 vCPUs (AMD EPYC).", "Our DFT code, r²SCAN single point with band energies (20 atoms, 108 k-points, bands at 4 k-points): 10 s on 4 vCPUs (AMD EPYC).", "Our DFT code, r²SCAN DFPT Γ-point phonons, permittivity and Born charges with their ground state (20 atoms, 54 k-points, further k-points of its own for the field's response): 30 s on 16 vCPUs (AMD EPYC).", "pydefect, finite-size charge corrections, 18 runs: 2 to 3 s each on 4 vCPUs (AMD EPYC), summing to 44 s.", "Its runs, timed or not, include those on the perfect crystal, and any on an element, but not those behind its hull of competing phases."]}}